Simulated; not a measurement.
{"formula": "Al2W3O12", "space_group": "Pbcn", "property": "band gap", "method": {"name": "HSE06, without phonons or spin–orbit coupling, but for the values that name the coupling", "program": "dft"}, "notes": ["HSE06's band edges were sought on its k-mesh, at points where the ground state's bands lie at or near their edges, and where its own levels pointed to a narrower gap. So a place that symmetry doesn't fix is usually taken from those bands, and is only rough.", "The change that spin–orbit coupling makes to the gap is from HSE06 made self-consistent with it.", "Coordinates of k are in the reciprocal axes of the conventional cell."], "structure": {"cell": {"a": 12.607, "b": 9.075, "c": 9.158}, "sites": [["Al", "8d", 0.1195, 0.2502, 0.0346], ["W", "4c", 0, 0.5239, 0.25], ["W", "8d", 0.1448, 0.1029, 0.3805], ["O", "8d", 0.0208, 0.1815, 0.4263], ["O", "8d", 0.0642, 0.3652, 0.8818], ["O", "8d", 0.0961, 0.4099, 0.1651], ["O", "8d", 0.1394, 0.0902, 0.9076], ["O", "8d", 0.1703, 0.1369, 0.193], ["O", "8d", 0.2444, 0.1818, 0.4922]], "relaxed_in": "r²SCAN", "starting_structure": "a calculated one from the Materials Project"}, "values": {"band_gap_eV": 6.12, "gap_type": "indirect", "valence_top_at": "Γ", "conduction_bottom_at": "near k = (0, 0.39, 0)", "least_direct_gap_eV": 6.18, "least_direct_gap_at": "near k = (0, 0.2, 0)", "band_gap_with_spin_orbit_eV": 6.09, "least_direct_gap_with_spin_orbit_eV": 6.13}, "ground_state": {"method": "r²SCAN", "program": "dft", "energy_above_hull_meV_per_atom": 12, "band_gap_eV": 5.03, "band_gap_with_spin_orbit_eV": 4.98, "magnetic_order": "none"}, "notes_on_the_results": {"notes": ["At their nearest, the two edges' k-points lie 0.27 Å⁻¹ apart.", "The remaining notes are on the crystal's structure and ground state.", "The crystal's relaxation began in space group P2_1/c with 68 atoms in the primitive cell, and ended within 0.03 Å of the higher symmetry of space group Pbcn."], "on_the_method": {"known_error": "In our tests on 35 oxides of early transition metals to which it gave over 4 eV, HSE06's gap was always wider than the measured one, mostly an edge of absorption, by 1.0 eV on average."}}, "run_times": {"this_property": ["HSE06 single point with band energies, 2 runs (68 atoms, 4 k-points): 48 s (bands at 2 k-points) and 87 s (bands at 6 k-points) on 32 vCPUs (AMD EPYC).", "HSE06+SOC single point with band energies (68 atoms, 4 k-points, bands at 2 k-points): 6.6 min on 32 vCPUs (AMD EPYC).", "Together these used 4.7 vCPU-hours."]}}